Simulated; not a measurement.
{"formula": "SrSnTeO6", "space_group": "P312", "property": "band gap under pressure", "method": {"name": "r²SCAN, from cells of slightly less and more volume with the shape and atoms relaxed, at 0 K", "program": "dft", "known_error": "In our tests of r²SCAN on nine mostly stiff crystals without moments, the gap's dE/d ln V was on average 1.0 eV from the measured one and its dE/dP 7 meV per GPa, though a soft crystal's error per GPa can be many times that."}, "notes": ["The slopes leave out spin–orbit coupling, which can change them.", "The remaining notes are on the crystal's structure and ground state.", "The gap in r²SCAN is typically 20 to 30% too narrow, by our tests."], "structure": {"cell": {"a": 5.319, "c": 5.368}, "sites": [["Sr", "1a", 0, 0, 0], ["Sn", "1d", "1/3", "2/3", 0.5], ["Te", "1f", "2/3", "1/3", 0.5], ["O", "6l", 0.3847, 0.0186, 0.705]], "relaxed_in": "r²SCAN", "starting_structure": "a calculated one, made by putting other elements into a structure from the Materials Project or the Crystallography Open Database and relaxing it with the learned potential PET-OMat"}, "values": {"gap_slope_with_pressure_meV_per_GPa": 45.2, "gap_slope_with_log_volume_eV": -3.98, "least_direct_gap_slope_with_log_volume_eV": -4.27, "hydrostatic_bulk_modulus_GPa": 88.1}, "ground_state": {"method": "r²SCAN", "program": "dft", "energy_above_hull_meV_per_atom": 0, "band_gap_eV": 3.48, "band_gap_with_spin_orbit_eV": 3.48, "magnetic_order": "none"}, "notes_on_the_results": {"notes": ["With 2% less and more volume (steps of 0.02 in ln V), and the shape and atoms relaxed, the pressure changes by +1.85 and −1.68 GPa, which is a bulk modulus of 88.1 GPa. Each 1% of volume changes a by 0.15% and c by 0.69%.", "The r²SCAN gap changes by +80 meV when squeezed and by −79 meV when stretched, so dE/d ln V is −3.98 eV and dE/dP is 45.2 meV per GPa.", "The least direct gap changes by +86 meV when squeezed and by −85 meV when stretched, so its dE/d ln V is −4.27 eV and its dE/dP is 48.4 meV per GPa."]}, "run_times": {"this_property": ["r²SCAN relaxation in a fixed cell, 5 runs (9 atoms, 7×7×7 k-mesh): from 6 s (1 step) to 13 s (4 steps) on 16 vCPUs (AMD EPYC), summing to 45 s.", "r²SCAN single point with band energies, 3 runs (9 atoms, 81 k-points, bands at 40 k-points): 9 to 18 s each on 4 vCPUs (AMD EPYC), summing to 45 s.", "Together these used 15 vCPU-minutes."]}}